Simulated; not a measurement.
{"step": "SiI2N(C(CH3)(NCH3))(CH3)* → SiIN(C(CH3)(NCH3))(CH3)* + I*", "face": "MnP-type RhSi(011)", "about": "Part of a network of reactions for the thermal atomic layer deposition of RhSi on itself. The slab was cut from the crystal at rev-vdW-DF2's lattice (a = 5.570, b = 3.107, c = 6.393 Å), and is 7.0 Å thick, with its lowest 50% of atoms held and Si outermost. In rev-vdW-DF2 it had the lowest surface energy of 38 endings of 9 low-index faces that aren't polar, each in its smallest cell, at chemical potentials midway between those of the film's equilibria with its two neighbouring solids. In rev-vdW-DF2's tests of this slab with Cl, CO and an adatom, a finer k-mesh than the energies' moved an energy of adsorption by up to 0.02 eV (1.2%), and more held layers by 0.05 eV (3.8%), where the percentages are of those energies' mean size. The film is taken to be this form of the crystal, though it may grow in another, or be amorphous.", "method": "Plane-wave PAW DFT in our DFT code. rev-vdW-DF2 made the structures and vibrations, from starts that learned potentials proposed, and r²SCAN+rVV10, optB88-vdW and RPBE are single points on those structures. optB88-vdW is close kin to rev-vdW-DF2, so their agreement shows little, and RPBE has no dispersion, so it binds large fragments too weakly. A star marks what is adsorbed. Each fragment is alone in its cell on a clean face, where a film that grows is crowded and rough. Energies are electronic, with no zero-point energy unless they say so. The slab is Rh48Si48, with its lowest 48 atoms held, in a cell of 1.58 nm² by 25 Å, with a dipole correction. Its k-mesh is 2×2 shifted for structures and 2×2 shifted for energies, which are extrapolated from a Gaussian smearing of 0.2 eV. Each energy had a search for lower electronic states. rev-vdW-DF2's also tested for a magnet, and the other methods have spin only where it found one. Wavenumbers are with the slab held still, so by the reduced mass the stretch of a bond to one of its atoms is too low, by up to about half where that atom is much the lighter. Reactants and products are each at their lowest found, and apart, from runs that aren't among those timed here. Atoms count as bonded within 1.22 times the sum of their covalent radii plus 0.1 Å, and hollows of different stacking aren't told apart.", "search": "The learned potential PET-MAD began 18 scans and 40 guesses with the bonds half made, and refined the lowest, which it also tried at 24 other places. Another learned potential climbed from 32 copies of the lowest tops. DFT tried 3 of the lowest paths, and a lower one may exist. Moves between sites and conformers are taken to be faster than the step. One calculator jumped between all these structures, which is the likely cause of any warning on its trajectory's energy.", "known_errors": ["Against 15 barriers of small molecules on Ru, Rh, Ir and NiAl, derived from measurements (three are those of functionals that match molecular beams, one of them RPBE), the mean absolute error was 0.41 eV (46% of the mean size) in rev-vdW-DF2, 0.50 (55%) in r²SCAN+rVV10, 0.35 (39%) in optB88-vdW and 0.16 (18%) in RPBE. On average rev-vdW-DF2 put the 7 from the gas 0.56 eV (77%) too low, the 5 splittings on the surface 0.29 eV (31%) too low and the 3 recombinations 0.28 eV (22%) too high. In rev-vdW-DF2, 29 differences between them of over 0.2 eV (0.87 on average) were 58% off, and 86% had the right sign. So rev-vdW-DF2 missed our pass mark (0.2 eV and 25%, with differences under 50% off and 85% right in sign). RPBE met it. Trends between faces are barely tested. No measured case had a halogen, a precursor or a large ligand, or was on Mo or a silicide.", "A random 162 steps were searched again on PET-MAD alone, about three times as hard and from another seed. In rev-vdW-DF2 its top was over 0.1 eV lower (about 14% of a typical barrier) in 24, and that much higher in 11. Only 10 of the lower ones were converged saddles that lead to the products, and those were at most 0.5 eV lower.", "As a test of the program alone, VASP made r²SCAN+rVV10 single points on the same structures for 1099 steps of smaller fragments without spin. Its barriers differed from our DFT code's by a mean 0.004 eV (0.6% of their mean size), and by at most 0.03."], "outcome": "The top is a saddle that was converged on DFT's forces, with a negative curvature along its mode. DFT relaxations from its two sides gave the structures before and after it. Those could stop at 0.05 eV/Å, so either may be a shelf and no true minimum.", "top_above_the_reactants_eV": {"rev-vdW-DF2": 0.0, "r²SCAN+rVV10": 0.01, "optB88-vdW": 0.0, "RPBE": -0.01, "range": "0.02 eV, of values near zero (0.01 eV without RPBE)"}, "reaction_energy_eV": {"rev-vdW-DF2": -0.64, "r²SCAN+rVV10": -0.7, "optB88-vdW": -0.63, "RPBE": -0.75, "range": "0.12 eV, 18% of their mean size (0.07 eV without RPBE)", "signs": "agree"}, "rates": {"about": "By transition-state theory, at kT/h over the highest in free energy of the top and the two sides, with no tunnelling, diffusion or count of equivalent paths. Where two fragments meet, a constant is per site, and is to be multiplied by both coverages. The adsorbate's atoms vibrate harmonically on a rigid slab, with imaginary modes and those under 50 cm⁻¹ raised to that, which understates the entropy of what is loosely bound.", "°C": [200, 300, 400], "forward": {"rev-vdW-DF2_zero_point_change_to_the_top_eV": 0.0, "rev-vdW-DF2_prefactor_over_the_top_at_300_°C_per_s": "2.1e+12", "log10_rate_constant_per_s": {"rev-vdW-DF2": [12.3, 12.3, 12.3], "r²SCAN+rVV10": [12.3, 12.3, 12.3], "optB88-vdW": [12.4, 12.4, 12.4], "RPBE": [12.5, 12.5, 12.5], "range": [0.2, 0.2, 0.2], "range_without_RPBE": [0.1, 0.1, 0.1]}}, "backward": {"rev-vdW-DF2_zero_point_change_to_the_top_eV": -0.02, "rev-vdW-DF2_prefactor_over_the_top_at_300_°C_per_s": "1.8e+12", "log10_rate_constant_per_s": {"rev-vdW-DF2": [5.5, 6.7, 7.5], "r²SCAN+rVV10": [4.9, 6.2, 7.1], "optB88-vdW": [5.7, 6.9, 7.7], "RPBE": [4.6, 5.9, 6.9], "range": [1.1, 1.0, 0.8], "range_without_RPBE": [0.8, 0.7, 0.6]}}}, "in_rev-vdW-DF2": {"apart": {"SiI2N(C(CH3)(NCH3))(CH3)*": "N to 1 Si; Si to 2 Rh; I to 1 Rh; I to 1 Si", "SiIN(C(CH3)(NCH3))(CH3)*": "N to 1 Si; Si to 2 Rh", "I*": "I to 2 Rh and 1 Si"}, "along_the_path": {"before": {"eV_against_the_top_on_the_structures_mesh": 0.0, "parting_Si16–I18_Å": 2.87, "bonded": "N to 1 Si; Si to 2 Rh; I to 1 Rh; I to 1 Si"}, "top": {"eV_against_the_top_on_the_structures_mesh": 0.0, "parting_Si16–I18_Å": 3.09, "bonded": "N to 1 Si; Si to 2 Rh; I to 1 Rh; I to 1 Si"}, "after": {"eV_against_the_top_on_the_structures_mesh": -0.09, "parting_Si16–I18_Å": 4.04, "bonded": "N to 1 Si; Si to 2 Rh and 1 Si; I to 1 Rh; I to 1 Si"}}, "at_the_top": {"bonds_to_the_slab_Å": {"N5–Si(s)": [1.89], "Si16–Rh(s)": [2.37, 2.38], "I17–Rh(s)": [3.03], "I18–Si(s)": [2.67]}, "own_bonds_Å": {"C1–N5": 1.47, "N5–C6": 1.34, "C6–C7": 1.5, "C6–N11": 1.34, "N11–C12": 1.47, "N11–Si16": 1.87, "Si16–I17": 2.6, "Si16–I18": 3.09}, "bader_charge_e": -0.2, "bader_charges_e": {"C1": 0.3, "N5": -1.36, "C6": 1.02, "C7": 0.02, "N11": -1.38, "C12": 0.31, "Si16": 1.38, "I17": -0.36, "I18": -0.42}, "work_function_eV": {"clean": 4.84, "with_it": 3.9}, "d_band_centre_of_the_bonded_atoms_when_clean_eV": -2.07, "largest_move_of_a_slab_atom_Å": 0.24, "wavenumbers_cm-1": "8 29 43 52 61 73 84 95 102 123 155 177 189 199 241 258 277 319 339 374 416 435 512 552 645 827 950 991 1023 1084 1090 1107 1122 1150 1344 1363 1370 1406 1412 1431 1432 1444 1448 1454 1490 2929 2933 2940 3002 3016 3022 3025 3033 3089", "structure_Å": "C1 0.00 0.00 2.77; H2 -0.97 0.51 2.68; H3 0.76 0.62 2.27; H4 0.28 -0.09 3.83; N5 0.00 -1.32 2.12; C6 -0.39 -2.39 2.83; C7 -1.36 -2.23 3.97; H8 -1.15 -2.93 4.79; H9 -1.36 -1.21 4.37; H10 -2.37 -2.44 3.59; N11 0.01 -3.62 2.50; C12 -0.76 -4.78 2.99; H13 -0.42 -5.08 4.00; H14 -1.83 -4.54 3.02; H15 -0.63 -5.62 2.31; Si16 1.41 -3.87 1.27; I17 3.15 -2.31 2.41; I18 2.23 -6.44 2.79; Si(s) 0.08 -1.24 0.23; Rh(s) 2.48 -4.61 -0.72; Rh(s) -0.09 -3.58 -0.54; Rh(s) 4.08 -2.04 -0.46; Si(s) 2.29 -6.91 0.16"}}, "doubts": ["Some of these results are doubtful; see the notes after them."], "notes_on_the_results": {"doubts": ["On a rigid slab the saddle has no imaginary mode, so its lowest one is left out of the rates."]}, "run_times": ["a search for a fragment's poses with the learned potential PET-MAD (114 atoms): 1,030 s on 16 vCPUs (AMD EPYC).", "a search for a step's saddles with the learned potential PET-MAD (114 atoms): 1,157 s on 16 vCPUs (Intel Xeon).", "rev-vdW-DF2 search for a saddle and its ends in our DFT code, with the learned potential PET-MAD choosing the steps (114 atoms): 1,251 s on 16 vCPUs (Intel Xeon).", "rev-vdW-DF2 relaxation of a slab in our DFT code (96 atoms): 34 s on 16 vCPUs (AMD EPYC).", "rev-vdW-DF2 single point on a slab in our DFT code, with a search for lower electronic states, 3 runs (96 to 114 atoms): 30 to 598 s each on 16 vCPUs (AMD EPYC, Intel Xeon).", "r²SCAN+rVV10 single point on a slab in our DFT code, with a search for lower electronic states, 2 runs (96 to 114 atoms): 138 to 181 s each on 16 vCPUs (AMD EPYC).", "optB88-vdW single point on a slab in our DFT code, with a search for lower electronic states, 2 runs (96 to 114 atoms): 26 to 104 s each on 16 vCPUs (AMD EPYC, Intel Xeon).", "RPBE single point on a slab in our DFT code, with a search for lower electronic states, 2 runs (96 to 114 atoms): 19 to 59 s each on 16 vCPUs (AMD EPYC, Intel Xeon).", "searches for saddles and their ends with a learned potential, and not DFT (114 atoms): 41 s on one shared H100.", "rev-vdW-DF2 force constants of an adsorbate by finite differences in our DFT code, 3 runs (114 atoms): 884 to 1,793 s each on 16 vCPUs (AMD EPYC, Intel Xeon)."]}